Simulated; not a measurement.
{"material": "amorphous SiO₂/largely crystalline HfO₂ with an oxide layer of 50% Sr and 50% Ti", "family": "dipole layers between amorphous silica and largely crystalline hafnia", "design": {"dopant": "Sr", "codopant": "Ti", "share": 50}, "added_cations_1e14_per_cm2": {"Sr": 3.63, "Ti": 3.63}, "method": "Learned potentials made this structure. NEP89 quenched the two films, and PET-MAD relaxed them, and then, with every mass set to 25 u, melted the middle of the stack at 5000 K, held it at 3200 K for 4.5 ps, cooled it to 1400 K in 9 ps and then to 100 K, and relaxed it. r²SCAN at 500 eV (PAW, Γ point, dipole correction) then relaxed it for up to 12 steps, towards 0.12 eV/Å. Atoms tagged 0 stayed where the potentials put them, and those tagged 2 moved as one body. The undoped stacks' and crystalline oxides' values were calculated beforehand in the DFT code, with the same PAW files. A threshold shift is the vacuum step of a blank, which is the same stack with a layer of HfO₂, less this stack's.", "check_against_measurements": "This method missed its check: for six elements, differences between mean shifts were 0.32 V off, where 0.25 was allowed and predicting no change gives 0.44. That supports a large change's direction, and not its size. The other quantities are unchecked. Measured with Sr alone, in other stacks: the most negative of five caps of unknown dose (Kirsch et al., Applied Physics Letters, 2008), whose shifts were 0.25 to 0.6 V in size (Sivasubramani et al., VLSI Symposium 2007). Measured with Ti alone, in other stacks: about +0.25 V for 1 nm of its oxide (Maeng et al., Applied Physics Letters 96, 082905, 2010).", "limits": "There is no silicon channel, gate metal or fixed charge, and the layer was put at the interface by hand. The potentials have no explicit long-range electrostatics. PET-MAD's energies favour large dipoles more than r²SCAN's do, so it probably exaggerates differences between layers. The slab's free faces can set its gap. The melt's height is fixed by an assumed volume for each oxide, which the added thickness mostly repeats.", "note": "This is one small glass. Its step scatters from glass to glass by 0.6 to 1.2 V, depending on the layer, so only the mean of many is a prediction. A state's shares are as the DFT code divides it among the atoms, and another division would give other shares.", "zero_of_the_shifts": "The blank only adds HfO₂ to HfO₂, which should shift nothing, yet its vacuum step lies 0.26 ± 0.05 V from that of the stack with no layer, for an unknown cause. So the zero of these shifts is unsure by about that much, and those from the blank were mostly more negative than the measured ones.", "threshold_shift_of_all_cells_V": {"mean": -0.597, "standard_error": 0.075, "cells": 128, "mean_from_the_stack_with_no_layer": -0.332}, "r2SCAN": {"vacuum_step_hafnia_less_silica_eV": -1.184, "slab_gap_eV": 3.263, "highest_filled_state_shares": {"Si": 0.0, "O": 0.94, "Hf": 0.06, "Ti": 0.0, "Sr": 0.0}, "lowest_empty_state_shares": {"Si": 0.01, "O": 0.2, "Hf": 0.01, "Ti": 0.77, "Sr": 0.01}, "threshold_shift_V": -0.342, "largest_force_left_eV_per_angstrom": 0.082, "dopants": {"Sr": {"effective_coordination_number": 5.23, "oxygen_bond_angstrom": 2.52, "share_of_its_oxygens_on_Si": 0.5, "share_of_its_oxygens_on_Hf": 0.55}, "Ti": {"effective_coordination_number": 4.41, "oxygen_bond_angstrom": 1.866, "share_of_its_oxygens_on_Si": 0.28, "share_of_its_oxygens_on_Hf": 0.67}}, "Si_O_Si_bridges": 44, "oxygens_on_one_Si": 9, "O_O_bonds": 0}, "structure_from_the_learned_potentials": {"cell_angstrom": [10.5, 10.5, 29.0], "elements": "Si Si O O Si O Si O Si Si O O O O O O Si O O Si O O Si O O O O O Si O O O O Si O O Si Si O O Si O Si Si O O Si Si O O O O O O Si O O O O O O O Si O O Si O Si Si O O Si O O O Hf Hf O Hf Hf O Hf Hf O O O O O O Hf O O O O O O O O O Hf Hf O O O Hf Hf O O O Hf O O O O Hf O Hf O O Hf Hf O Hf Hf Hf Hf O O O O O Hf O Hf O O O O O Hf O O O Hf O O Ti Ti Sr O Ti Sr O O O O Sr O Ti O O O Sr O", "tags": "10101111000111100010000110110000000110011110001110101001110001100001000111221222111212212211122122212112111212222121112212112121112222112121112211111111111111111111", "positions_angstrom": [[0.31, 3.718, 11.472], [3.743, 7.962, 6.112], [0.233, 6.704, 12.843], [6.683, 7.696, 8.007], [9.611, 6.544, 11.717], [1.317, 7.89, 9.459], [7.733, 0.214, 13.87], [2.748, 5.707, 9.267], [7.82, 4.75, 7.165], [2.595, 2.684, 7.441], [5.491, 1.182, 6.278], [10.007, 2.161, 15.197], [3.877, 8.91, 10.927], [7.984, 0.34, 15.459], [8.155, 9.231, 13.357], [7.615, 5.301, 8.683], [2.109, 6.927, 8.421], [10.08, 1.79, 8.278], [5.882, 6.963, 10.309], [6.416, 6.373, 8.891], [4.412, 10.348, 8.24], [3.906, 3.559, 7.76], [4.159, 0.345, 6.704], [9.004, 7.465, 15.521], [6.237, 9.614, 10.009], [9.396, 4.462, 7.002], [4.143, 2.923, 12.778], [4.524, 0.946, 10.624], [6.806, 7.455, 6.395], [1.114, 6.364, 7.289], [6.284, 1.548, 8.775], [2.072, 2.208, 8.878], [2.573, 7.153, 5.26], [4.028, 4.717, 8.881], [5.128, 5.672, 8.228], [0.121, 2.36, 10.658], [10.297, 8.636, 9.42], [6.64, 1.864, 7.209], [7.368, 5.939, 6.14], [1.903, 4.106, 11.569], [9.16, 2.64, 13.863], [9.939, 5.06, 11.013], [7.296, 7.877, 13.207], [9.496, 8.738, 6.467], [3.752, 9.564, 5.812], [1.523, 3.654, 6.768], [3.293, 0.033, 11.173], [0.712, 1.298, 9.51], [4.301, 4.019, 10.324], [0.493, 5.216, 5.072], [8.108, 6.652, 12.434], [6.892, 3.44, 6.932], [6.193, 0.548, 13.434], [9.544, 8.254, 8.028], [1.056, 6.641, 5.697], [9.58, 7.76, 10.609], [10.394, 10.221, 9.556], [8.044, 3.735, 14.221], [3.296, 7.754, 7.676], [2.926, 1.389, 6.551], [8.011, 1.134, 6.812], [8.664, 1.305, 13.091], [3.533, 4.078, 11.784], [10.473, 7.84, 5.515], [5.292, 7.533, 5.779], [9.605, 1.288, 6.784], [10.063, 10.273, 6.402], [5.408, 0.38, 9.399], [0.107, 3.94, 6.064], [7.954, 8.522, 5.925], [10.096, 2.412, 5.675], [5.498, 8.458, 10.865], [3.264, 2.276, 19.846], [0.656, 9.748, 20.148], [1.887, 4.077, 22.111], [8.607, 0.576, 23.493], [4.486, 1.804, 16.843], [4.605, 7.582, 21.918], [3.36, 0.578, 23.502], [6.021, 2.328, 22.392], [5.851, 7.88, 17.983], [1.862, 9.237, 18.668], [1.719, 2.578, 18.532], [9.858, 4.081, 21.907], [0.548, 2.317, 20.281], [9.856, 0.579, 21.911], [4.656, 2.332, 23.869], [5.829, 9.316, 20.241], [4.606, 0.582, 21.915], [0.774, 5.828, 22.393], [7.963, 2.708, 17.145], [3.94, 0.698, 15.237], [8.501, 2.354, 19.912], [9.855, 7.58, 21.908], [1.886, 7.58, 22.113], [8.445, 9.314, 20.129], [9.904, 2.331, 23.867], [7.464, 9.329, 23.917], [7.463, 5.824, 23.922], [7.05, 9.477, 18.615], [6.021, 9.328, 22.395], [10.333, 3.427, 13.014], [3.377, 9.304, 20.032], [2.213, 2.329, 23.928], [9.254, 7.426, 19.918], [9.625, 0.719, 19.766], [0.289, 4.104, 18.275], [2.214, 9.329, 23.927], [2.904, 7.35, 18.58], [3.358, 7.579, 23.504], [7.136, 0.578, 22.101], [4.606, 4.086, 21.917], [1.886, 0.579, 22.114], [0.145, 1.348, 17.851], [0.773, 2.328, 22.396], [5.697, 2.251, 20.346], [7.146, 6.89, 16.477], [5.334, 5.806, 20.159], [9.905, 9.325, 23.867], [8.61, 7.575, 23.494], [9.475, 4.035, 19.86], [7.462, 2.326, 23.916], [4.376, 0.585, 19.824], [4.619, 7.631, 19.653], [0.772, 9.328, 22.396], [1.439, 5.848, 18.485], [7.136, 4.079, 22.102], [2.856, 4.509, 18.891], [5.697, 5.447, 16.094], [5.533, 0.449, 18.117], [7.132, 7.576, 22.109], [3.358, 4.078, 23.504], [9.905, 5.826, 23.864], [8.609, 4.076, 23.492], [0.468, 5.804, 20.293], [2.688, 2.664, 16.741], [4.656, 5.829, 23.879], [0.755, 6.358, 16.617], [2.213, 5.829, 23.924], [4.626, 3.886, 19.779], [0.307, 7.682, 18.678], [8.35, 5.699, 19.811], [4.658, 9.331, 23.873], [6.019, 5.826, 22.4], [3.313, 0.216, 12.79], [0.869, 9.258, 16.714], [8.968, 1.414, 16.706], [10.184, 7.869, 16.812], [9.973, 5.295, 14.912], [3.903, 5.487, 12.462], [4.582, 1.289, 13.66], [1.528, 0.773, 15.571], [8.495, 0.213, 18.069], [5.588, 2.734, 15.396], [1.903, 0.391, 10.541], [6.642, 7.231, 14.519], [5.892, 4.9, 13.679], [5.963, 8.326, 12.381], [6.596, 3.923, 16.562], [2.819, 0.482, 18.127], [8.398, 7.932, 17.923], [5.389, 3.421, 17.917], [2.309, 7.046, 11.762], [8.066, 5.204, 16.758]]}, "structure_after_r2SCAN": {"cell_angstrom": [10.5, 10.5, 29.0], "elements": "Si Si O O Si O Si O Si Si O O O O O O Si O O Si O O Si O O O O O Si O O O O Si O O Si Si O O Si O Si Si O O Si Si O O O O O O Si O O O O O O O Si O O Si O Si Si O O Si O O O Hf Hf O Hf Hf O Hf Hf O O O O O O Hf O O O O O O O O O Hf Hf O O O Hf Hf O O O Hf O O O O Hf O Hf O O Hf Hf O Hf Hf Hf Hf O O O O O Hf O Hf O O O O O Hf O O O Hf O O Ti Ti Sr O Ti Sr O O O O Sr O Ti O O O Sr O", "tags": "10101111000111100010000110110000000110011110001110101001110001100001000111221222111212212211122122212112111212222121112212112121112222112121112211111111111111111111", "positions_angstrom": [[0.389, 3.783, 11.501], [3.743, 7.962, 6.112], [0.32, 6.821, 12.867], [6.683, 7.696, 8.007], [9.691, 6.63, 11.753], [1.33, 7.893, 9.457], [7.848, 0.316, 13.933], [2.744, 5.696, 9.252], [7.82, 4.75, 7.165], [2.595, 2.684, 7.441], [5.491, 1.182, 6.278], [10.114, 2.282, 15.261], [3.928, 8.969, 10.999], [8.108, 0.428, 15.521], [8.253, 9.337, 13.385], [7.615, 5.301, 8.683], [2.109, 6.927, 8.421], [10.08, 1.79, 8.278], [5.891, 6.991, 10.31], [6.416, 6.373, 8.891], [4.412, 10.348, 8.24], [3.906, 3.559, 7.76], [4.159, 0.345, 6.704], [9.096, 7.622, 15.596], [6.255, 9.642, 10.004], [9.396, 4.462, 7.002], [4.246, 3.001, 12.82], [4.54, 0.989, 10.621], [6.806, 7.455, 6.395], [1.114, 6.364, 7.289], [6.284, 1.548, 8.775], [2.072, 2.208, 8.878], [2.573, 7.153, 5.26], [4.028, 4.717, 8.881], [5.128, 5.672, 8.228], [0.148, 2.449, 10.651], [10.323, 8.657, 9.412], [6.64, 1.864, 7.209], [7.368, 5.939, 6.14], [1.988, 4.142, 11.599], [9.272, 2.751, 13.925], [10.033, 5.146, 11.059], [7.392, 7.98, 13.246], [9.496, 8.738, 6.467], [3.752, 9.564, 5.812], [1.523, 3.654, 6.768], [3.331, 0.1, 11.243], [0.726, 1.337, 9.535], [4.344, 4.044, 10.325], [0.493, 5.216, 5.072], [8.209, 6.737, 12.506], [6.892, 3.44, 6.932], [6.3, 0.638, 13.514], [9.544, 8.254, 8.028], [1.056, 6.641, 5.697], [9.606, 7.828, 10.629], [10.48, 10.237, 9.539], [8.163, 3.858, 14.271], [3.296, 7.754, 7.676], [2.926, 1.389, 6.551], [8.011, 1.134, 6.812], [8.764, 1.416, 13.158], [3.619, 4.129, 11.804], [10.473, 7.84, 5.515], [5.292, 7.533, 5.779], [9.605, 1.288, 6.784], [10.063, 10.273, 6.402], [5.403, 0.39, 9.402], [0.107, 3.94, 6.064], [7.954, 8.522, 5.925], [10.096, 2.412, 5.675], [5.546, 8.491, 10.886], [3.355, 2.418, 19.911], [0.729, 9.879, 20.228], [1.946, 4.217, 22.194], [8.665, 0.716, 23.576], [4.598, 1.931, 16.918], [4.664, 7.722, 22.001], [3.419, 0.718, 23.586], [6.08, 2.468, 22.476], [5.939, 8.009, 18.076], [1.959, 9.368, 18.77], [1.808, 2.725, 18.609], [9.916, 4.22, 21.99], [0.633, 2.459, 20.356], [9.915, 0.719, 21.994], [4.715, 2.472, 23.952], [5.904, 9.459, 20.321], [4.664, 0.722, 21.998], [0.832, 5.968, 22.476], [8.088, 2.856, 17.187], [4.049, 0.823, 15.315], [8.592, 2.503, 19.996], [9.914, 7.719, 21.991], [1.945, 7.72, 22.196], [8.521, 9.452, 20.214], [9.963, 2.471, 23.95], [7.523, 9.469, 24.0], [7.522, 5.964, 24.005], [7.134, 9.614, 18.702], [6.08, 9.468, 22.478], [10.439, 3.509, 13.049], [3.456, 9.438, 20.136], [2.272, 2.468, 24.011], [9.349, 7.569, 19.991], [9.701, 0.864, 19.848], [0.38, 4.246, 18.345], [2.273, 9.469, 24.01], [2.996, 7.483, 18.668], [3.417, 7.718, 23.588], [7.194, 0.718, 22.184], [4.665, 4.226, 22.0], [1.944, 0.718, 22.198], [0.237, 1.477, 17.921], [0.832, 2.468, 22.48], [5.767, 2.385, 20.421], [7.23, 7.037, 16.544], [5.408, 5.946, 20.247], [9.964, 9.464, 23.95], [8.668, 7.715, 23.577], [9.568, 4.179, 19.942], [7.521, 2.466, 23.999], [4.457, 0.724, 19.902], [4.702, 7.77, 19.741], [0.831, 9.468, 22.479], [1.524, 5.983, 18.552], [7.195, 4.218, 22.186], [2.943, 4.647, 18.961], [5.792, 5.59, 16.152], [5.623, 0.578, 18.187], [7.191, 7.716, 22.192], [3.417, 4.218, 23.587], [9.963, 5.966, 23.947], [8.668, 4.216, 23.575], [0.551, 5.948, 20.365], [2.8, 2.768, 16.828], [4.714, 5.969, 23.962], [0.844, 6.501, 16.682], [2.271, 5.969, 24.007], [4.708, 4.028, 19.859], [0.408, 7.82, 18.753], [8.445, 5.844, 19.894], [4.716, 9.471, 23.956], [6.077, 5.966, 22.483], [3.418, 0.3, 12.858], [0.983, 9.386, 16.792], [9.074, 1.534, 16.776], [10.282, 8.013, 16.891], [10.026, 5.46, 14.951], [3.996, 5.546, 12.461], [4.68, 1.374, 13.724], [1.632, 0.884, 15.642], [8.558, 0.378, 18.162], [5.7, 2.875, 15.48], [1.919, 0.474, 10.66], [6.743, 7.358, 14.571], [5.98, 4.985, 13.74], [6.073, 8.385, 12.384], [6.686, 4.07, 16.652], [2.922, 0.601, 18.221], [8.493, 8.076, 17.993], [5.482, 3.56, 17.996], [2.393, 7.102, 11.79], [8.152, 5.357, 16.833]]}, "run_times": ["melt and quench of 2 cells with the learned potential PET-MAD, 64 runs (164 atoms): 2,207 to 5,026 s each on 4 vCPUs (AMD EPYC, Intel Xeon).", "r²SCAN relaxation, 128 runs (164 atoms): 118 to 1,129 s each on 16 vCPUs (AMD EPYC, Intel Xeon).", "HSE06 single point, 4 runs (164 atoms): 443 to 894 s each on 16 vCPUs (AMD EPYC, Intel Xeon)."]}